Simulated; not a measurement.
{"formula": "KLiGeO3", "space_group": "Cmcm", "property": "spin–orbit splittings at the band edges", "method": {"name": "r²SCAN with spin–orbit coupling", "program": "dft", "known_error": "In our tests on 11 semiconductors with no atom heavier than tellurium, r²SCAN's split-off energies were typically 5% under the measured ones (in Carrier and Wei, arXiv:cond-mat/0403409), while its gaps are usually too narrow, and its spin splittings have had only one test against measurement (Sakano et al., arXiv:1205.3005)."}, "notes": ["The bands, and so the gap, were made self-consistent with spin–orbit coupling, with no atom moved.", "The crystal has an inversion, which with time reversal keeps every level twofold, so no band's spins are split.", "Coordinates of k are in the reciprocal axes of the conventional cell.", "The remaining notes are on the crystal's structure and ground state.", "The gap in r²SCAN is typically 20 to 30% too narrow, by our tests."], "structure": {"cell": {"a": 5.444, "b": 10.071, "c": 5.258}, "sites": [["K", "4c", 0, 0.2298, 0.25], ["Li", "4c", 0, 0.9199, 0.25], ["Ge", "4c", 0, 0.557, 0.25], ["O", "4c", 0, 0.7288, 0.25], ["O", "8e", 0.2742, 0, 0]], "relaxed_in": "r²SCAN", "starting_structure": "a calculated one from the Alexandria database"}, "values": {"r²SCAN_gap_without_the_coupling_eV": 4.25, "r²SCAN_gap_with_the_coupling_eV": 4.26, "valence_top_at": "near k = (0.56, 0, 0)", "conduction_bottom_at": "Γ", "valence_spin_splitting_meV": 0, "valence_spin_splitting_coefficient_α_eV_Å": 0, "conduction_spin_splitting_meV": 0, "conduction_spin_splitting_coefficient_α_eV_Å": 0}, "ground_state": {"method": "r²SCAN", "program": "dft", "energy_above_hull_meV_per_atom": 38, "magnetic_order": "none"}, "notes_on_the_results": {"notes": ["Without the coupling, neither edge is a threefold level that lies clear of the other bands, so no split-off energy is given."]}, "run_times": {"this_property": ["r²SCAN+SOC single point with band energies (12 atoms, 72 k-points, with a search for the band edges over many further k-points): 10 s on 16 vCPUs (Intel Xeon)."]}}